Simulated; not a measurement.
{"formula": "RbTlIrF6", "space_group": "P-31c", "property": "magnetic ordering temperature, exchange couplings and magnons", "method": {"name": "r²SCAN fit to collinear orders' energies, with a classical Monte Carlo", "program": "The DFT code and UppASD 6.0.2", "known_error": "On insulators in our tests, it came within a quarter of the measured ordering temperature for 8 of 17, and was mostly too high."}, "notes": ["These values belong to the calculated collinear order, which may well not be the real one, and another order would have others.", "The Curie–Weiss temperature is much rougher than an ordering temperature, and can have the wrong sign where couplings compete.", "With the same couplings, quantum spins S would have mean-field and Curie–Weiss temperatures (S + 1)/S times as large as these classical ones.", "The values leave out spin–orbit coupling.", "The remaining notes are on the crystal's structure and ground state.", "With spin–orbit coupling a gap in r²SCAN is usually too narrow, so it needn't be nearer the real one than the gap without.", "The magnetic orders were compared without spin–orbit coupling, which is strong on Ir, and can change which is lowest.", "r²SCAN can choose the wrong magnetic order, or give one to a crystal that really has none."], "caution": "Some of these results are doubtful; see the notes after them.", "values": {"neel_temperature_K": null}, "structure": {"cell": {"a": 6.789, "c": 8.007}, "sites": [["Rb", "2c", "1/3", "2/3", 0.25], ["Tl", "2b", 0, 0, 0], ["Ir", "2d", "2/3", "1/3", 0.25], ["F", "12i", 0.0974, 0.4235, 0.6163]], "relaxed_in": "r²SCAN", "starting_structure": "a calculated one from the Alexandria database"}, "ground_state": {"method": "r²SCAN", "program": "dft", "energy_above_hull_meV_per_atom": 44, "magnetic_order": "antiferromagnetic", "kind_of_order_is_decided_in_this_method": false}, "notes_on_the_results": {"notes": ["Those differ slightly, which adds to the error of any difference between the runs, and can by itself fail a check.", "The fit is too poor for any of the figures below to be given as a value. Such a misfit comes from couplings of more than two spins, from orbitals that are filled differently in different orders, or from longer couplings than could be fitted.", "The couplings are from the energies of collinear orders, with the relaxed crystal held. 10 runs were made, in cells of up to 36 atoms, of which 1 is left out, for moments that changed their sizes or directions. The k-meshes have 36 to 48 points. The order's distortion, which is averaged out of the structure, is left out of these runs too. It lowers the calculated order, so the model can understate that order's stability and its ordering temperature.", "They are fitted to E = −Σ J e·e over pairs of unit vectors, so a positive J favours parallel spins. There are 4 couplings, out to 8.8 Å, which take in those of longer bonds. Of the couplings, 3 are too small to tell from none, and taken as none. The fit misses the energies by 3.9 meV per spin, where those energies span 17 meV per spin. The spins are Ir 1.0 μB, by the orders' net moments.", "The chief couplings in meV, each with the first atom's number of such neighbours and how their spins lie: Ir–Ir +1.53 (6 at 8.80 Å, opposed).", "All of one atom's couplings add up to: Ir −9.19 meV. In such a sum each counts as positive where it favours this order. In the model, parallel spins lie 9.2 meV per spin below this order, with the structure held.", "Cooled in UppASD, the model ends in a spiral or canted state, 9.2 meV per spin below this order. In that state the Ir–Ir pairs at 8.80 Å that are opposed in this order have a mean cosine of +1.00.", "In a classical Monte Carlo (UppASD) the cooled state orders at 26 K, against 36 K in mean field. That state isn't the collinear order that was calculated. The order's stiffness depends on distant couplings, which stand in for all longer ones, so the Monte Carlo's figure is rough. The Curie–Weiss temperature is +36 K for these classical spins.", "The remaining notes are on the crystal's structure and ground state.", "The magnetic order is undecided, since the lowest states are too close to rank with confidence.", "A distortion to a lower symmetry strains the crystal by up to 0.7% and shifts atoms by up to 0.06 Å, which is averaged out in the structure that is given.", "Without a U, the gap in r²SCAN of a compound with moments on an open d shell can be several times too narrow."]}, "run_times": {"this_property": ["r²SCAN single point, 7 runs (36 atoms, 36 k-points, spin-polarised): 22 to 79 s each on 16 vCPUs (Intel Xeon), summing to 4.8 min.", "r²SCAN single point, 3 runs (36 atoms, 48 k-points, spin-polarised): 28 s to 2.1 min each on 16 vCPUs (Intel Xeon), summing to 3.4 min.", "UppASD, classical Heisenberg Monte Carlo temperature scan with the model's ground state (4 spins and 12 couplings per cell, supercells of some thousands of spins): 25 s on 16 vCPUs (AMD EPYC).", "Together these used 2.3 vCPU-hours."]}}